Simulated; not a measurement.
{"formula": "Co2O3F", "space_group": "Cmce", "property": "magnetic ground state among collinear orders", "method": {"name": "r²SCAN+U (U = 2.3 eV on Co)", "program": "dft", "known_error": "On oxides and halides with a U in our tests, it told rightly whether a magnet has a net moment or is an antiferromagnet in 158 of 184, missed measured ordered moments by 0.3 μB on average, and gave an order to 10 of 11 that really have none. Its competing phases and elements may have used any of our builds. Put on one zero, their energies agreed within 0.13 meV per atom in nine of ten, but about one magnetic run in fifty ended in another state."}, "notes": ["The moments are spins alone, and a site's is that within a sphere whose radius is about 0.4 of its atom's shortest bond.", "A label such as Co1 counts that element's sites, in the structure's order.", "In our tests on oxides, the gap in r²SCAN with a U missed measured ones by 0.5 eV on average, and was about as often too wide as too narrow."], "caution": "Some of these results are doubtful; see the notes after them.", "structure": {"cell": {"a": 6.055, "b": 11.972, "c": 6.461}, "sites": [["Co", "8e", 0.25, 0.1245, 0.25], ["Co", "8f", 0, 0.1256, 0.715], ["O", "8e", 0.25, 0.2707, 0.25], ["O", "8e", 0.25, 0.4784, 0.25], ["O", "8f", 0, 0.1238, 0.4299], ["F", "8f", 0, 0.1255, 0.0304]], "relaxed_in": "r²SCAN+U (U = 2.3 eV on Co)", "starting_structure": "a calculated one from the Materials Project"}, "values": {"magnetic_order": "antiferromagnetic", "kind_of_order_is_decided_in_this_method": false, "net_moment_μB_per_formula_unit": 0.0, "list_of_orders": [{"order": "the ground state's order (spins opposed in none of the Co1–Co1 pairs at 3.03 Å, none of the Co2–Co2 pairs at 3.06 Å, 2/3 of the Co1–Co2 pairs at 3.36 Å and none at 3.77 Å)", "energy_meV_per_magnetic_atom": -158}, {"order": "spins opposed in none of the Co1–Co1 pairs at 3.03 Å, none of the Co2–Co2 pairs at 3.06 Å, all of the Co1–Co2 pairs at 3.36 Å and all at 3.77 Å", "energy_meV_per_magnetic_atom": -148}, {"order": "spins opposed in half of the Co1–Co1 pairs at 3.03 Å, half of the Co2–Co2 pairs at 3.06 Å, 3/4 of the Co1–Co2 pairs at 3.36 Å and 3/4 at 3.77 Å", "energy_meV_per_magnetic_atom": -127}, {"order": "spins opposed in all of the Co1–Co1 pairs at 3.03 Å, all of the Co2–Co2 pairs at 3.06 Å, half of the Co1–Co2 pairs at 3.36 Å and half at 3.77 Å", "energy_meV_per_magnetic_atom": -100}, {"order": "parallel spins", "energy_meV_per_magnetic_atom": 0}]}, "ground_state": {"method": "r²SCAN+U", "program": "dft", "energy_above_hull_meV_per_atom": 179}, "notes_on_the_results": {"notes": ["By their coarse meshes of k-points, the list's energies can be several meV off.", "Another structure of this formula, one from the Materials Project in space group C2/m, lies 9 meV per atom below the crystal.", "Spins are parallel out to 3.06 Å, and opposed in 2/3 of the Co1–Co2 pairs at 3.36 Å and in none at 3.77 Å. The spins form alternating (010) layers, 3.0 Å apart.", "This is the lowest state found from 64 collinear starts. The list's distances and energies, per Co, are from rougher runs with fewer k-points, on one structure close to the final one. With the two compared states relaxed and with the full k-points, this state lies 17.7 meV per Co below parallel spins. The list leaves out further states, from −114 up.", "The electrons with a U may settle in several states, and this is the lowest that a search found in this cell."]}}